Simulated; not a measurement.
{"formula": "Tl2Cr2US6", "space_group": "C2/m", "property": "Bader charges", "method": {"name": "r²SCAN, with Bader's analysis of the density", "program": "our DFT code", "known_error": "In our tests on over 100 crystals, our DFT code's and VASP's mean charges of an element differed by 0.01 e in the median, and by about 0.3 e at most, in perchlorates, where our DFT code's match a calculation with all the electrons."}, "notes": ["A Bader charge is not an oxidation state: in a salt it's usually smaller, and in an alloy it also counts how the atoms share the space.", "Our own script averages the atoms' charges, and gives any maximum of the density on a bond between two like atoms of a non-metal or metalloid to those atoms.", "The values leave out spin–orbit coupling.", "The remaining notes are on the crystal's structure and ground state.", "A partly filled 5f shell has several states in r²SCAN, and a calculation can end in one that is up to 0.1 eV per atom above the lowest, with another gap and another ranking of the magnetic orders.", "The ground state's moments on uranium are the spins alone, without the orbital moments that spin–orbit coupling brings. The real moments on uranium, and their order, may be quite different, or they may vanish.", "r²SCAN puts the filled 5f levels of uranium too high and the empty ones too low, so the real gap may be much wider than r²SCAN's.", "The ground state's band edges weren't searched for again with spin–orbit coupling, so its gap with that may be too wide. The ground state's two gaps alone don't show whether spin–orbit coupling has inverted the bands.", "r²SCAN can choose the wrong magnetic order, or give one to a crystal that really has none."], "values": {"mean_charges_e": {"Tl": 0.64, "Cr": 1.39, "U": 2.11, "S": -1.03}, "mean_basin_volumes_Å3": {"Tl": 30.5, "Cr": 10.0, "U": 19.0, "S": 26.4}}, "structure": {"cell": {"a": 6.297, "b": 11.089, "c": 7.839, "beta": 104.63}, "sites": [["Tl", "4g", 0, 0.1598, 0], ["Cr", "4h", 0, 0.3334, 0.5], ["U", "2c", 0, 0, 0.5], ["S", "4i", 0.3062, 0, 0.3175], ["S", "8j", 0.2357, 0.1815, 0.6821]], "relaxed_in": "r²SCAN", "starting_structure": "a calculated one from the Alexandria database"}, "ground_state": {"method": "r²SCAN", "program": "our DFT code", "energy_above_hull_meV_per_atom": 28, "magnetic_order": "antiferromagnetic"}, "notes_on_the_results": {"notes": ["The basins leave out 2% of the cell, where the density is under 0.001 electrons per bohr³."]}, "run_times": {"this_property": ["Our DFT code, r²SCAN single point with Bader charges (44 atoms, 40 k-points, spin-polarised): 7.0 min on 32 vCPUs (AMD EPYC)."]}}